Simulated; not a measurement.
{"formula": "K2Cu2US4", "space_group": "C2/m", "property": "band gap", "method": {"name": "HSE06, without phonons or spin–orbit coupling", "program": "dft", "known_error": "We have no test on such magnets, and in our tests on four magnetic dioxides of actinides HSE06 missed the measured gap by 0.3 eV on average."}, "notes": ["Whether the gap is direct is judged in the zone of the magnetic cell, which is twice as large as the crystal's primitive cell and folds its bands.", "Spin–orbit coupling, which is left out, splits a partly filled f shell, and may change this gap markedly.", "The remaining notes are on the crystal's structure and ground state.", "A partly filled 5f shell has several states in r²SCAN, and a calculation can end in one that is up to 0.1 eV per atom above the lowest, with another gap and another ranking of the magnetic orders.", "The ground state's moments on uranium are the spins alone, without the orbital moments that spin–orbit coupling brings. The real moments on uranium, and their order, may be quite different, or they may vanish.", "r²SCAN puts the filled 5f levels of uranium too high and the empty ones too low, so the real gap may be much wider than r²SCAN's.", "r²SCAN can choose the wrong magnetic order, or give one to a crystal that really has none."], "caution": "The crystal's structure or ground state is in some doubt; see the notes after the results.", "structure": {"cell": {"a": 14.323, "b": 3.96, "c": 7.561, "beta": 110.1}, "sites": [["K", "4i", 0.1355, 0, 0.5631], ["Cu", "4i", 0.3184, 0, 0.0144], ["U", "2a", 0, 0, 0], ["S", "4i", 0.1999, 0, 0.172], ["S", "4i", 0.478, 0, 0.2336]], "relaxed_in": "r²SCAN", "starting_structure": "a calculated one, made by putting other elements into a structure from the Materials Project or the Crystallography Open Database and relaxing it with the learned potential PET-OMat"}, "values": {"band_gap_eV": 2.13, "gap_type": "direct", "least_direct_gap_eV": 2.13, "band_gap_with_spin_orbit_eV": null}, "ground_state": {"method": "r²SCAN", "program": "dft", "energy_above_hull_meV_per_atom": 0, "band_gap_eV": 0.58, "band_gap_with_spin_orbit_eV": 0.57, "magnetic_order": "antiferromagnetic", "kind_of_order_is_decided_in_this_method": false}, "notes_on_the_results": {"notes": ["HSE06 with spin–orbit coupling isn't set up here for magnets. The change that the coupling makes in r²SCAN would leave a gap of 2.12 eV, but what it does to this partly filled shell there needn't hold in HSE06.", "The remaining notes are on the crystal's structure and ground state.", "The magnetic order is undecided, since the lowest states are too close to rank with confidence.", "The gap depends on the order: in r²SCAN and on the same k-points, another state, with a net moment of 2.0 μB per formula unit, has a gap that is 0.14 eV narrower."]}, "run_times": {"this_property": ["HSE06 single point with band energies (18 atoms, 24 k-points, bands at 1 k-point, spin-polarised): 9.6 min on 16 vCPUs (AMD EPYC).", "HSE06 single point with band energies (18 atoms, 24 k-points, bands at 1 k-point, spin-polarised): 31 min on 32 vCPUs (AMD EPYC).", "PBEsol+U single point, 2 runs (18 atoms, 12 k-points, spin-polarised): 16 to 44 s each on 4 vCPUs (AMD EPYC).", "PBEsol+U single point (18 atoms, 12 k-points, spin-polarised): 74 s on 16 vCPUs (AMD EPYC).", "PBEsol+U search for the lowest filling of the orbitals (18 atoms, 12 k-points, spin-polarised, light settings): 5.9 min on 4 vCPUs (AMD EPYC).", "Together these used 20 vCPU-hours."]}}